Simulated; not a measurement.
{"formula": "Ti2InN", "space_group": "P6_3/mmc", "property": "barrier to an atom's migration", "of": {"atom": "N", "mechanism": "vacancy", "path": "the easiest"}, "method": {"name": "r²SCAN in a supercell, on paths from nudged elastic bands in the learned potential PET-MAD", "program": "The DFT code, with UPET 0.3.1 and ASE 3.30 for the paths"}, "notes": ["The barrier is the least energy, above the lowest form of one isolated vacancy, at which the hops that were found join into an endless path. The energy to make the vacancy, its binding to other defects, and zero-point motion are left out.", "The supercell has 72 atoms and repeats every 9.2 Å, with the crystal's lattice held. The vacancy is neutral, since the crystal is a metal.", "The potential's own values and the size corrections come from structures that the learned potential PET-MAD relaxed and DFT didn't. The potential was trained on r²SCAN.", "Each energy has its own size correction, for the strain between the defect and its periodic copies, which the potential finds in a cell of 288 atoms.", "The search follows a limited number of forms and hops, and can miss a lower path.", "Fixed settings of the search for hops, unless a run says otherwise: BFGS relaxes the defect's forms to 0.015 eV/Å or for 150 steps, whichever comes first. A band starts with 5 to 9 images between its ends, and has springs of 1 eV/Å² and the improved tangent. FIRE moves it to 0.3 eV/Å or for 25 steps, and then, with its top image climbing and looser limits for the others, to 0.04 eV/Å or for 80 steps. A band that passes a resting place is split there. A top image that hasn't settled is then moved on its own, by BFGS. A hop is given up if its ends relax to other places, if over 0.12 eV/Å is left on its top image, or if an atom jumps over 2.2 Å between images. In a larger cell BFGS relaxes each form and saddle to 0.01 eV/Å or for 110 steps, with a saddle kept from moving along its band. Any band still running 120 minutes into the search is stopped, and so is any relaxation at 180 minutes.", "Fixed settings of DFT's correction of a hop: it takes up to 10 quasi-Newton steps, which start from the potential's force constants and move no atom over 0.2 Å. They end once the next is predicted to change the energy by under 0.02 eV, or 0.06 after the last that is allowed, and that change is added. A saddle whose first forces reach 0.15 eV/Å (rms) is also tested by a step off it, if any step is left."], "caution": "Some of these results are doubtful; see the notes after them.", "values": {"barrier_eV": 3.32, "path_crosses_the_crystal": "in the ab plane", "hops_calculated_in_DFT": [{"between": "two N sites", "length_Å": 3.07, "direction": "along a", "saddle_above_the_lowest_form_eV": 3.32}], "neighbours_of_the_moving_atom": {"at_the_limiting_saddle": "2 Ti at 1.86 Å, 4 more Ti at 2.19 to 2.65 Å and 2 N at 2.73 Å", "nearest_other_atom_there": "Ti at 3.12 Å", "nearest_Ti_there_had_they_not_moved": "1.48 Å", "nearest_Ti_when_it_is_on_its_lattice_site": "6 at 2.09 Å"}, "size_correction_in_the_barrier_eV": -0.04, "by_the_learned_potential_alone": {"barrier_eV": 3.07, "energies_along_the_limiting_hop_without_size_correction_eV": [0.0, 0.32, 1.98, 3.1, 2.81, 3.11, 2.02, 0.36, 0.0], "limiting_hop_bows_by_Å": 0.0}}, "structure": {"cell": {"a": 3.068, "c": 14.036}, "sites": [["Ti", "4f", "1/3", "2/3", 0.5797], ["In", "2c", "1/3", "2/3", 0.25], ["N", "2a", 0, 0, 0]], "relaxed_in": "r²SCAN", "starting_structure": "a calculated one from the Materials Project"}, "ground_state": {"method": "r²SCAN", "program": "dft", "energy_above_hull_meV_per_atom": 0, "magnetic_order": "none"}, "notes_on_the_results": {"notes": ["In the potential, and before any correction for the cell's size, the limiting hop has a resting place on the way, 0.30 eV below the saddle.", "On the potential's vacancy and saddle, r²SCAN found forces of 0.17 eV/Å (rms). Relaxing them in r²SCAN moved atoms by up to 0.03 Å. That took 1 step for the vacancy and 1 step for the saddle.", "No barrier is given for all three directions, since N's sites don't join up in all three directions by hops of up to 6.3 Å, the longest that the search follows.", "The potential's own barrier is rough, as any over 3 eV is, since a potential learns few cells that are so squeezed.", "In the supercell the potential has 3.11 eV for the saddle that limits its own easiest path, and on the same structures, with no atom moved, a second potential, PET-OMat, has 2.99 eV."]}, "run_times": {"this_property": ["The learned potential PET-MAD, relaxations and nudged elastic bands for a vacancy's hops (71 atoms, at least 1 path, minima and saddles relaxed again with 287 atoms): 2.4 min on 16 vCPUs (AMD EPYC).", "The learned potential PET-MAD, finite-difference Hessian to precondition DFT's steps, 2 runs (71 atoms): 63 to 72 s each on 4 vCPUs (AMD EPYC).", "r²SCAN single point, 5 runs (71 atoms, 75 k-points): 36 s to 3.5 min each on 16 vCPUs (AMD EPYC), summing to 8.6 min.", "Together these used 3.1 vCPU-hours."]}}